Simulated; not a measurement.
{"formula": "Na2CuCrF7", "space_group": "Pnma", "property": "surface energy and band edges", "of": {"face": "(1 1 0)", "termination": "F, with F at 0.12 Å, half a plane of F at 0.47 Å and 2 F at 1.34 Å beneath it as cut"}, "method": {"name": "r²SCAN+U (U = 1 eV on Cr) on a slab", "program": "dft"}, "notes": ["The cut isn't flat, but goes round some atoms.", "The cut breaks 19.1 Na–F (2.38 to 3.06 Å) and 6.4 Cu–F (1.89 to 2.19 Å) bonds per nm², for the two new faces together.", "With a U, the d or f electrons at a face may have several states, and no other was sought.", "The slab is bare and stoichiometric. A learned potential (PET-OMat) chose its cut and starting positions, from which r²SCAN+U relaxed it, with its middle held.", "The remaining notes are on the crystal's structure and ground state.", "r²SCAN+U can choose the wrong magnetic order, or give one to a crystal that really has none."], "caution": "Some of these results are doubtful; see the notes after them.", "structure": {"cell": {"a": 10.31, "b": 7.033, "c": 7.535}, "sites": [["Na", "4a", 0, 0, 0], ["Na", "4c", 0.2509, 0.25, 0.2814], ["Cu", "4b", 0, 0, 0.5], ["Cr", "4c", 0.2391, 0.25, 0.7874], ["F", "4c", 0.0035, 0.25, 0.4058], ["F", "4c", 0.1552, 0.25, 0.0167], ["F", "4c", 0.3278, 0.25, 0.5608], ["F", "8d", 0.1223, 0.0494, 0.7333], ["F", "8d", 0.1469, 0.5453, 0.3506]], "relaxed_in": "r²SCAN+U (U = 1 eV on Cr)", "starting_structure": "a calculated one from the Materials Project", "slab": {"atoms": 264, "thickness_A": 17.4, "surface_cell": {"a": 14.58, "b": 14.58, "gamma": 117.8}}}, "values": {"surface_energy_J_per_m2": null, "ionisation_energy_eV": null, "electron_affinity_eV": null}, "ground_state": {"method": "r²SCAN+U", "program": "dft", "energy_above_hull_meV_per_atom": 8, "magnetic_order": "antiferromagnetic"}, "notes_on_the_results": {"notes": ["More than 3.5 Å below the face, neighbouring atoms move 0.5 Å against each other as the slab relaxes, so it may no longer be a piece of this crystal. So its figures are unreliable, and none is given as a value.", "The remaining notes are on the crystal's structure and ground state.", "In its magnetic order, a distortion shifts atoms by up to 0.02 Å, which is averaged out in the structure that is given.", "The crystal has moments on Cu, which has no U, and in our tests on such compounds the gap in r²SCAN+U was typically a third of HSE06's."], "on_the_method": {"known_error": "None applies, since it gives no value."}}, "run_times": {"this_property": ["The learned potential PET-OMat, first guess at the structure, which DFT may not use (88 atoms): 21 s on 4 vCPUs (AMD EPYC).", "The learned potential PET-OMat, screening and relaxations of candidate slabs, 7 runs: from 12 s (at most 96 atoms) to 16 min (at most 200 atoms, 5 faces) on 16 vCPUs (AMD EPYC), summing to 48 min.", "r²SCAN+U relaxation in a fixed cell, 7 runs (spin-polarised, cell with vacuum): from 3.1 min (88 atoms, 4 k-points, 10 steps) to 36 min (176 atoms, 9 k-points, 6 steps) on 16 vCPUs, summing to 1.8 h.", "r²SCAN+U relaxation in a fixed cell, 5 runs (264 atoms, spin-polarised, cell with vacuum): from 26 min (4 k-points, 7 steps) to 35 min (6 k-points, 6 steps) on 32 vCPUs (Intel Xeon), summing to 2.6 h.", "r²SCAN+U single point, 27 runs (spin-polarised): from 44 s (88 atoms, 4 k-points, cell with vacuum) to 39 min (264 atoms, 6 k-points, cell with vacuum) on 16 vCPUs, summing to 5.2 h.", "r²SCAN+U single point, 3 runs (spin-polarised, cell with vacuum): from 24 min (176 atoms, 36 k-points) to 43 min (264 atoms, 16 k-points) on 32 vCPUs (Intel Xeon), summing to 1.7 h.", "r²SCAN+U single point with band energies, 2 runs (264 atoms, 6 k-points, bands at 14 k-points, spin-polarised, cell with vacuum): 30 to 51 min each on 32 vCPUs (Intel Xeon).", "r²SCAN+U single point with band energies, 6 runs (spin-polarised): from 20 s (88 atoms, 4 k-points, bands at 1 k-point) to 62 min (264 atoms, 4 k-points, bands at 14 k-points, cell with vacuum) on 16 vCPUs, summing to 3.1 h.", "HSE06 single point with band energies (88 atoms, 4 k-points, bands at 2 k-points, spin-polarised): 1.8 min on 32 vCPUs (AMD EPYC).", "HSE06 single point, out of memory, 4 runs (176 atoms, 4 k-points, spin-polarised, cell with vacuum): 67 s to 3.9 min each on 16 vCPUs, summing to 11 min.", "HSE06 single point (88 atoms, 4 k-points, spin-polarised, cell with vacuum): 22 min on 16 vCPUs (Intel Xeon).", "Together these used 363 vCPU-hours.", "These runs were for 9 cuts of its faces together."]}}